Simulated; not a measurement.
{"formula": "CaLa2ThN4", "space_group": "I4/mmm", "property": "refractive index and optical absorption", "method": {"name": "r²SCAN with spin–orbit coupling, by independent particles, with the shift that would give HSE06's gap without the coupling, and without excitons, local fields or phonons", "program": "dft", "known_error": "In our tests it missed 15 measured gaps of compounds of Tl, Pb or Bi by 0.4 eV on average, mostly too low, and eight refractive indices were 4% too high."}, "notes": ["Each transition is smeared by 0.1 eV, which limits how well an onset is placed.", "The onsets share the error of HSE06's gap. In our tests on 150 semiconductors to which it gave 1 to 4 eV, HSE06 missed the measured gap by 0.3 eV on average, and was up to about 1 eV too narrow in ionic ones.", "The remaining notes are on the crystal's structure and ground state.", "With spin–orbit coupling a gap in r²SCAN is usually too narrow, so it needn't be nearer the real one than the gap without."], "caution": "Some of these results are doubtful; see the notes after them.", "values": {"refractive_index_at_long_wavelengths": 2.69, "electronic_permittivity": 7.25, "refractive_index_at_589_nm": 3.01, "refractive_index_at_589_nm_by_polarisation": {"across c": 3.02, "along c": 2.99}, "birefringence_at_long_wavelengths": 0.03, "birefringence_at_589_nm": 0.027, "abbe_number": null, "onset_of_direct_absorption_at_1_per_μm_eV": 1.62, "onset_above_band_gap_eV": 0.78, "onset_of_direct_absorption_at_10_per_μm_eV": 2.29, "direct_absorption_at_589_nm_per_μm": 7.9, "efficiency_of_an_ideal_solar_cell_0.5_μm_thick_by_direct_absorption_percent": 17.1}, "structure": {"cell": {"a": 5.153, "c": 10.711}, "sites": [["Ca", "2a", 0, 0, 0], ["La", "4d", 0, 0.5, 0.25], ["Th", "2b", 0, 0, 0.5], ["N", "4c", 0, 0.5, 0], ["N", "4e", 0, 0, 0.2746]], "relaxed_in": "r²SCAN", "starting_structure": "a calculated one from the Alexandria database"}, "ground_state": {"method": "r²SCAN", "program": "dft", "energy_above_hull_meV_per_atom": 15, "magnetic_order": "none"}, "notes_on_the_results": {"notes": ["Every transition is moved up by 0.54 eV, which without the coupling would make the least direct gap 1.16 eV, as in HSE06. The coupling narrows r²SCAN's least direct gap by 0.27 eV, to 0.35 eV, which the shift makes 0.89 eV. It narrows r²SCAN's band gap by 0.29 eV, and the same change turns the 1.12 eV in HSE06 into 0.84 eV.", "Direct absorption that is under 1 per μm, but can still matter in a thick piece, begins at the least direct gap of 0.89 eV.", "The polarisations' onsets lie close together: their spread, from where one reaches 1 per μm to where all do, is 0.05 eV.", "Up to 8 eV, the mean ε₂, smoothed by 0.1 eV, has a peak of 6.9 at 6.6 eV.", "Light of 589 nm lies above the direct gap, so the index there is the real part of a complex one, which we haven't tested and which can change fast with the wavelength. The mean index doesn't rise from 656 nm to 486, where it is 3.04 and 2.93, so it has no Abbe number.", "Sunlight (AM1.5G) offers 52.5 mA/cm² above the band gap of 0.84 eV, of which a film 500 nm thick on a mirror, with no reflection at its front, absorbs 34.3. With only the radiative loss of a perfect absorber with that gap, a film's efficiency would be 17.1%. That is as uncertain as the absorption near the edge.", "Without the coupling, by the same functional and shift, absorption would reach 1 per μm at 1.67 eV, which is 0.55 eV above its band gap of 1.12 eV; the spread between polarisations would be 0.56 eV; at 589 nm the absorption would be 6.9 per μm and the index 3.07; a film's efficiency would be 23.8%.", "The shift exceeds the unshifted direct gap with the coupling, so the strength of the absorption near the edge is uncertain. r²SCAN misplaces the f levels of La, so the transitions from or to them are unreliable.", "The remaining notes are on the crystal's structure and ground state.", "At its size, the gap in r²SCAN is typically 20 to 40% too narrow, by our tests, and can be under half the real one."]}, "run_times": {"this_property": ["HSE06 single point with band energies (8 atoms, 147 k-points, bands at 2 k-points): 15 s on 16 vCPUs (Intel Xeon).", "r²SCAN+SOC single point with band energies (8 atoms, 147 k-points, with a search for the band edges over many further k-points): 14 s on 16 vCPUs (Intel Xeon).", "r²SCAN+SOC single point with independent-particle optics (8 atoms, 245 k-points, 15,680-point k-mesh for the optics, 204 bands): 10 min on 16 vCPUs (Intel Xeon).", "r²SCAN single point with independent-particle optics (8 atoms, 245 k-points, 15,680-point k-mesh for the optics, 102 bands): 71 s on 16 vCPUs (Intel Xeon).", "r²SCAN single point with independent-particle optics (8 atoms, 245 k-points, 102 bands, k·p interpolation between the k-points): 39 s on 4 vCPUs (Intel Xeon).", "Together these used 3.2 vCPU-hours."]}}